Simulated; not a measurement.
{"formula": "NiIrZnSn", "space_group": "F-43m", "property": "optical response and colour of a metal", "method": {"name": "r²SCAN", "program": "dft", "known_error": "In our tests on 21 metals, its reflectance near 633 nm missed the measured one by 4 percentage points in the median, but by 19 to 28 in copper, TiN and AuAl₂, and in an earlier test by 38 in VN."}, "notes": ["The spectrum is that of independent particles, without local fields or spin–orbit coupling. The free electrons' damping isn't calculated, but taken as 0.1 eV. The transitions between bands are smeared by 0.1 eV, and their lifetimes, which would smooth peaks and dips, are left out.", "A reflectance is a flat surface's at normal incidence, and the colour is that of its mirror reflection in daylight. They and ε are means over polarisations. The film is free-standing and has that mean ε, and the sunlight is AM1.5G. The sphere is far smaller than the wavelength, and a value for a range is a mean over photon energy.", "These are the figures of the magnetic order that is given, and can change much with that order. The plasma energy and colour can be far off if the moments are false.", "The lowest plasmon is taken as the first energy at which ε₁ rises through zero with an ε₂ under 2, or under 5 if that zero is sharp. The strongest peak of energy loss can lie far higher. Over 8 eV ε₁ often grazes zero, so the plasmon can be many eV wide, and another zero could have counted. Its energy hasn't been tested against measurement."], "caution": "The crystal's structure or ground state is in some doubt; see the notes after the results.", "values": {"unscreened_plasma_energy_of_free_electrons_eV": 6.43, "lowest_plasmon_eV": 18.35, "interband_onset_eV": null, "reflectance_percent": {"450 nm": 40, "550 nm": 46, "633 nm": 49, "650 nm": 50}, "permittivity_at_633_nm": {"ε1": -1.9, "ε2": 12}, "interband_ε2": {"0.5 eV": 37, "0.75 eV": 13, "1 eV": 10, "1.25 eV": 10, "1.5 eV": 11, "2 eV": 12, "3 eV": 11, "5 eV": 9.8}, "plasmonic_quality_−ε1/ε2_at_633_nm": 0.16, "colour_CIELAB": {"L*": 73, "a*": 0, "b*": 5, "C*": 5}, "sunlight_absorbed_by_an_opaque_piece_percent": 40, "daylight_through_a_10_nm_film_percent": 35, "absorption_of_a_small_sphere_in_water_um2_per_um3": {"400 to 700 nm": 20, "700 to 1350 nm": 8.1}, "mean_interband_ε2_from_800_to_2500_nm": 14}, "structure": {"cell": {"a": 6.155}, "sites": [["Ni", "4a", 0, 0, 0], ["Ir", "4b", 0.5, 0.5, 0.5], ["Zn", "4c", 0.25, 0.25, 0.25], ["Sn", "4d", 0.75, 0.75, 0.75]], "relaxed_in": "r²SCAN", "starting_structure": "a calculated one from the Alexandria database"}, "ground_state": {"method": "r²SCAN", "program": "dft", "energy_above_hull_meV_per_atom": 119, "magnetic_order": "ferromagnetic", "kind_of_order_is_decided_in_this_method": false}, "notes_on_the_results": {"notes": ["The mean ε₁ first rises through zero at 2.47 eV, but with an ε₂ of 11 that is too damped to count as a plasmon. The lowest zero that is sharp, or has little loss, is the plasmon at 18.35 eV.", "Up to 8 eV, the mean ε₂ of the transitions between bands has local peaks of 13 at 1.8 eV, 9.8 at 5.0 eV and 15 at 6.9 eV. It is already over 1 at 0.3 eV, the lowest energy that is looked at, so no onset is given. A clear window, in which it stays under 1 just above the plasmon, is looked for only where the plasmon lies under 5 eV.", "Between 0.5 and 5 eV, a small sphere of it in water absorbs with its most prominent peak at 3.68 eV, where its cross-section for each volume is 41 μm² per μm³ and ε is 0.56 + 7.3i. The sphere's plasmon needs ε₁ near −3.5 and a small ε₂.", "The remaining notes are on the crystal's structure and ground state.", "The magnetic order is undecided, since the lowest states are too close to rank with confidence. DFT often gives a metal weak moments that the real one lacks, so this one's may not be real."]}, "run_times": {"this_property": ["r²SCAN single point with independent-particle optics (4 atoms, 15×15×15 k-mesh, 61 bands, k·p interpolation between the k-points, spin-polarised): 2.0 min on 4 vCPUs (Intel Xeon)."]}}